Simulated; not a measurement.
{"material": "amorphous In₆₉Zn₁₈Hf₁₃ oxide", "family": "amorphous oxide semiconductors", "design": {"base": "In", "second": "Zn", "second_percent": 18, "third": "Hf", "third_percent": 13, "fourth": null, "fourth_percent": 0}, "nominal_atomic_percent": {"Hf": 5.25, "In": 27.88, "O": 59.6, "Zn": 7.27}, "method": "One cell of this glass, which learned potentials quenched from the melt and DFT then relaxed. One cell's values scatter about the glass's. Springs kept the hot anions from pairing. So fast a quench leaves more disorder than a real glass has, and the composition may really crystallise or unmix. VASP then calculated the cells in r²SCAN+rVV10 at one k-point, without spin. A cell counts as relaxed if no force is over 0.15 eV/Å. A learned potential proposes how the ions follow a strain or a field, and directions in which it slides are pinned. That can leave one cell's modulus a fifth too high. The moduli are Voigt's averages, an upper bound. Neighbours are counted within 1.32 times the cation's usual distance to its three nearest anions, and their means are over the cations. The mean bond length averages each kind of bond's median. The formation energy is from the elements' crystals and molecules, whose runs had their own cutoff and k-meshes, with no correction. The electrons' responses are plain r²SCAN's. ε∞ is from our DFT code, by perturbation theory on a 3×3×3 mesh, with the cells as VASP had relaxed them. The ions' part of κ is VASP's, with Born charges from a finite field at one k-point. The spectrum is VASP's, of independent electrons on a 3×3×3 mesh, with the empty bands raised by HSE06's shift. Tauc's line is fitted where α is 30,000 to 200,000 per cm, and no gap is given where it ends well below the cells' lowest transitions. The index is at 633 nm, from our DFT code's ε∞, with that spectrum's dispersion.", "check_against_measurements": {"summary": "Against measurements on dense films and bulk glasses of oxides and oxynitrides, this method's mean error, and its root-mean-square error in a change, were: density 1% low and 5% (45 cases); Young's modulus 18% low and 21% (29 cases); index 1% high and 3% (34 cases); dielectric constant κ 3% low and 37% (76 cases); Tauc gap 13% low and 23% (31 cases, and 1 with no value). Over amorphous materials of all sorts, they were 1% high and 2% for 50 bond lengths, and 1% high and 13% for 53 coordination numbers. No formation energy or thermal conductivity was compared. Those cases had ε∞ from VASP's finite field at one k-point, so the index and κ with our DFT code's ε∞ haven't been compared with measurements.", "properties": {"density": {"bar": "met", "least_change_taken_as_resolved": "12%"}, "Young's modulus": {"bar": "missed, with an error in a change of 21% (23% among films), against a bar of 11% and 64% for predicting no change", "least_change_taken_as_resolved": "26%"}, "refractive index": {"bar": "missed, with an error in a change of 4.1% among films, against a bar of 3.5% and 19% for predicting no change", "least_change_taken_as_resolved": "7%"}, "dielectric constant κ": {"bar": "missed, with an error in a change of 37% (45% among films), against a bar of 15% and 90% for predicting no change", "least_change_taken_as_resolved": "57%"}, "mean bond length": {"bar": "missed, with an error in a change of 2.7% among films, against a bar of 2% and 22% for predicting no change", "least_change_taken_as_resolved": "4%"}, "mean coordination number": {"bar": "missed, with an error in a change of 13% (15% among films), against a bar of 10% and 69% for predicting no change", "least_change_taken_as_resolved": "17%"}}}, "atoms_in_the_cell": {"Hf": 5, "In": 28, "O": 60, "Zn": 8}, "density_g_per_cm3": 7.183, "youngs_modulus_gpa": 121.606, "mean_coordination": 5.488, "mean_bond_length_angstrom": 2.136, "formation_energy_ev_per_atom": -2.043, "static_dielectric_constant": 16.973, "refractive_index": 2.17, "bulk_modulus_gpa": 120.13, "shear_modulus_gpa": 45.672, "electronic_dielectric_constant": 4.471, "hse06_gap_between_levels_at_gamma_ev": 2.59, "failures": [], "structure_from_the_learned_potential": {"cubic_cell_side_angstrom": 10.889, "positions_angstrom": {"Hf": [[6.705, 7.746, 3.476], [10.134, 10.372, 7.185], [0.317, 1.996, 5.283], [9.261, 7.664, 1.465], [6.17, 4.455, 8.845]], "In": [[9.284, 4.716, 3.568], [7.186, 7.603, 7.039], [4.393, 9.306, 8.645], [6.516, 4.888, 5.119], [10.631, 4.918, 0.082], [3.68, 3.192, 6.703], [4.434, 10.075, 2.573], [3.366, 4.136, 0.303], [8.223, 10.498, 4.419], [1.16, 3.798, 8.427], [2.941, 6.396, 8.855], [7.286, 2.094, 6.764], [9.345, 2.061, 9.216], [4.005, 7.353, 5.446], [5.267, 1.47, 10.781], [7.54, 10.178, 9.315], [9.335, 4.682, 6.994], [9.814, 7.628, 5.188], [10.372, 7.317, 8.726], [0.273, 10.327, 2.487], [7.001, 4.623, 1.134], [5.886, 2.058, 3.52], [2.381, 1.687, 2.464], [1.593, 1.246, 10.232], [6.297, 7.669, 10.814], [2.082, 8.799, 0.083], [1.714, 9.716, 5.222], [3.772, 4.759, 3.441]], "O": [[6.877, 5.791, 10.192], [10.626, 2.914, 7.049], [6.306, 5.622, 7.132], [0.111, 2.927, 10.123], [4.127, 7.795, 10.275], [7.982, 6.314, 4.496], [1.132, 0.351, 6.556], [8.564, 9.205, 6.092], [5.314, 8.214, 1.886], [5.594, 10.692, 9.764], [5.511, 2.86, 7.596], [2.063, 3.092, 5.324], [2.604, 2.272, 8.413], [8.588, 0.69, 10.648], [9.155, 3.94, 1.317], [4.766, 5.135, 1.516], [1.23, 0.601, 3.945], [3.681, 7.712, 7.411], [4.836, 3.586, 4.862], [1.76, 5.014, 10.261], [0.296, 8.707, 6.557], [8.663, 8.55, 3.322], [6.339, 9.795, 3.598], [8.312, 0.653, 7.864], [10.368, 6.232, 2.425], [7.841, 9.039, 0.443], [2.421, 3.766, 2.258], [6.445, 8.455, 8.754], [10.402, 2.954, 3.719], [9.146, 0.389, 2.632], [2.483, 4.977, 7.212], [2.552, 10.215, 1.648], [10.542, 5.208, 8.646], [7.009, 3.795, 3.091], [5.973, 8.251, 5.528], [5.225, 6.259, 4.054], [6.642, 0.941, 5.156], [9.656, 6.731, 10.657], [6.027, 0.808, 1.721], [4.272, 4.826, 9.369], [10.878, 0.467, 8.986], [10.754, 9.098, 0.855], [0.613, 1.218, 1.274], [8.136, 3.649, 5.599], [6.234, 3.228, 10.596], [3.319, 2.021, 0.373], [10.517, 5.544, 5.245], [2.185, 7.182, 1.431], [9.391, 9.189, 8.799], [7.468, 6.664, 1.806], [8.064, 3.493, 8.388], [9.684, 0.639, 5.539], [0.48, 8.645, 3.846], [3.569, 9.203, 4.484], [9.044, 6.773, 7.154], [1.395, 7.743, 9.309], [4.262, 10.626, 6.995], [2.644, 10.391, 9.541], [2.491, 6.193, 4.388], [4.059, 1.075, 3.524]], "Zn": [[7.708, 10.792, 1.399], [5.267, 10.211, 5.428], [9.871, 2.182, 1.953], [1.427, 4.991, 5.531], [2.646, 0.449, 7.722], [4.004, 6.925, 1.336], [1.225, 6.982, 3.035], [10.081, 10.23, 10.381]]}}, "structure_relaxed_by_dft": {"cubic_cell_side_angstrom": 10.892, "positions_angstrom": {"Hf": [[6.714, 7.745, 3.451], [10.121, 10.401, 7.199], [0.31, 2.012, 5.282], [9.267, 7.668, 1.445], [6.183, 4.455, 8.827]], "In": [[9.303, 4.722, 3.555], [7.186, 7.622, 7.022], [4.38, 9.313, 8.647], [6.527, 4.878, 5.111], [10.645, 4.941, 0.102], [3.69, 3.182, 6.709], [4.444, 10.082, 2.566], [3.367, 4.137, 0.302], [8.227, 10.504, 4.427], [1.163, 3.803, 8.437], [2.947, 6.392, 8.854], [7.316, 2.078, 6.753], [9.322, 2.077, 9.274], [4.026, 7.363, 5.444], [5.252, 1.474, 10.76], [7.541, 10.172, 9.341], [9.344, 4.693, 6.99], [9.828, 7.635, 5.193], [10.39, 7.339, 8.701], [0.27, 10.325, 2.504], [7.004, 4.607, 1.129], [5.871, 2.049, 3.518], [2.373, 1.689, 2.486], [1.586, 1.261, 10.252], [6.289, 7.653, 10.798], [2.089, 8.795, 0.094], [1.73, 9.719, 5.239], [3.784, 4.766, 3.447]], "O": [[6.886, 5.783, 10.181], [10.641, 2.929, 7.045], [6.306, 5.635, 7.12], [0.109, 2.947, 10.144], [4.124, 7.797, 10.276], [7.993, 6.306, 4.481], [1.094, 0.361, 6.556], [8.575, 9.231, 6.103], [5.318, 8.213, 1.878], [5.587, 10.687, 9.763], [5.528, 2.843, 7.596], [2.068, 3.084, 5.328], [2.605, 2.274, 8.43], [8.585, 0.68, 10.687], [9.149, 3.933, 1.308], [4.781, 5.118, 1.518], [1.22, 0.598, 3.969], [3.694, 7.713, 7.41], [4.833, 3.588, 4.87], [1.764, 5.023, 10.27], [0.291, 8.72, 6.581], [8.703, 8.518, 3.33], [6.407, 9.799, 3.512], [8.305, 0.653, 7.899], [10.391, 6.205, 2.373], [7.839, 9.022, 0.447], [2.433, 3.767, 2.269], [6.44, 8.46, 8.744], [10.405, 2.952, 3.701], [9.146, 0.374, 2.642], [2.505, 4.976, 7.213], [2.552, 10.209, 1.657], [10.571, 5.235, 8.621], [6.994, 3.774, 3.089], [5.988, 8.295, 5.498], [5.245, 6.268, 4.055], [6.609, 0.923, 5.162], [9.657, 6.739, 10.635], [5.993, 0.817, 1.706], [4.281, 4.816, 9.368], [10.867, 0.495, 8.999], [10.761, 9.092, 0.869], [0.605, 1.209, 1.283], [8.149, 3.642, 5.594], [6.26, 3.213, 10.576], [3.315, 2.024, 0.392], [10.533, 5.554, 5.229], [2.188, 7.179, 1.441], [9.399, 9.206, 8.812], [7.473, 6.652, 1.795], [8.077, 3.504, 8.386], [9.635, 0.696, 5.573], [0.501, 8.643, 3.86], [3.591, 9.218, 4.491], [9.041, 6.784, 7.142], [1.409, 7.753, 9.315], [4.208, 10.631, 7.001], [2.631, 10.397, 9.564], [2.511, 6.198, 4.395], [4.05, 1.063, 3.545]], "Zn": [[7.674, 10.768, 1.432], [5.247, 10.246, 5.44], [9.847, 2.167, 1.937], [1.439, 5.003, 5.542], [2.592, 0.446, 7.744], [4.01, 6.913, 1.355], [1.225, 6.968, 3.046], [10.097, 10.242, 10.402]]}}, "run_times": ["r²SCAN response to a field in our DFT code, 4 runs (99 to 102 atoms): 33 to 39 s each on one H100."]}